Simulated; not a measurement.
{"formula": "VN", "space_group": "Fm-3m", "property": "dilute substitutional solute", "of": {"solute": "S"}, "method": {"name": "r²SCAN supercell, relaxed in a fixed cell and corrected for its strain", "program": "dft", "known_error": "In pure non-magnetic metals, plain r²SCAN missed 22 measured heats of solution by 0.13 eV on average and up to 0.5, 32 changes of volume by 0.6 Å³ and up to 3.8, with transition metals' the worst, and 18 bindings with a vacancy by 0.07 eV and up to 0.2, and all three heats at saturation were 0.3 to 0.7 eV too high; no compound was checked; no magnet was checked in this functional."}, "notes": ["One atom of S took the place of one of N or V in an antiferromagnetic supercell of 88 atoms that repeats every 9.7 Å, and the atoms were relaxed in the fixed cell. Each of two unlike sites was calculated.", "No site between the atoms was calculated. Each relaxation kept its starting symmetry, so a lower form with less would have been missed. Zero-point motion and the entropy of vibrations are left out.", "The remaining notes are on the crystal's structure and ground state.", "A real form can lie above another if it is made at high pressure or temperature. DFT can also misrank two forms, as r²SCAN puts rutile above anatase, and hcp Co above bcc.", "r²SCAN can give a metal moments that are too large, or that the real one lacks, and can choose the wrong order."], "caution": "Some of these results are doubtful; see the notes after them.", "values": {"replaces": "N", "heat_of_solution_from_its_element_eV": 0.77, "chemical_potential_of_the_replaced_atom_for_that_heat_from_its_element_eV": -1.58, "heat_of_solution_at_saturation_eV": 2.55, "change_of_volume_Å3_per_solute_atom": 11.1}, "structure": {"cell": {"a": 4.148}, "sites": [["V", "4a", 0, 0, 0], ["N", "4b", 0.5, 0.5, 0.5]], "relaxed_in": "r²SCAN", "starting_structure": "a measured one from the Crystallography Open Database"}, "ground_state": {"method": "r²SCAN", "program": "dft", "energy_above_hull_meV_per_atom": 132, "magnetic_order": "antiferromagnetic"}, "notes_on_the_results": {"notes": ["Its heat of solution on N is 0.77 eV, counted from orthorhombic S₈ (space group Fddd). That is for the growth of the host that favours the solute most, with a chemical potential, counted from the element at 0 K, of −1.58 eV for N, in equilibrium with solid V₃N₂ (structure by analogy). It would be 5.78 eV on V, in the growth that favours each. At saturation the heat on N is 2.55 eV, with chemical potentials, counted from the elements at 0 K, of −1.77 eV for S and −1.58 eV for N, in equilibrium with solid VS from the Materials Project. The higher that is, the less dissolves.", "Relaxing moves the nearest atoms: 6 V by 0.25 Å outwards on average. By the cell's stress and the host's bulk modulus, each atom of S would swell the crystal by 11.1 Å³, or 125% of a mean atom's volume. For the fixed cell's strain, 0.09 eV has been taken off its energy there. For so large a misfit, larger cells changed the heats by up to 0.2 eV in our tests. The S has next to no moment.", "The remaining notes are on the crystal's structure and ground state.", "The crystal lies 132 meV per atom above another structure of this formula, one from the Materials Project in space group P-6m2.", "In its magnetic order, a distortion strains the crystal by up to 2.0%, which is averaged out in the structure that is given."]}, "run_times": {"this_property": ["Choice of a supercell: 2 s on 16 vCPUs (AMD EPYC).", "r²SCAN single point, 5 runs (spin-polarised): from 24 s (4 atoms, 4,620 k-points) to 8.4 min (88 atoms, 210 k-points) on 16 vCPUs (AMD EPYC), summing to 17 min.", "r²SCAN relaxation in a fixed cell, 4 runs (88 atoms, 3×3×3 k-mesh, spin-polarised): from 1.9 min (4 steps) to 2.5 min (7 steps) on 16 vCPUs (AMD EPYC), summing to 8.9 min.", "Together these used 6.9 vCPU-hours.", "Its runs, timed or not, include those on the perfect crystal, but not any shared ones behind its elements' energies and its competing phases."]}}